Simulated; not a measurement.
{"series": "Ions by the loss of PF3 from Ni(CO)ₙ(PF3), in the gas", "what_changes": "the number of CO ligands, n", "about": "These values are gathered from the members' own records, and the series may have further members that aren't given here. A pair of members is compared in the methods that have both. The methods disagree on it if two put it in opposite orders, each by more than any stated margin, and it's otherwise too close to tell if one is within that margin. Signs are counted likewise. A percentage is null where the mean size is within the margin. Agreement between methods doesn't show that they're right.", "quantities": [{"quantity": "the threshold at 0 K of dissociative attachment, with the electron on what is lost, in eV", "methods_and_checks": ["A threshold is the least energy that an electron has to bring for the parts at rest, with no barrier or resonance calculated, and a negative one means that the step gives out energy. Single points in PySCF, in a triple-zeta basis with diffuse functions (quadruple zeta for CCSD(T)), on ωB97X-D3(BJ) structures, with a shared spin–orbit shift and, unless the value is vertical, zero-point energy. A member may never have been made. Each ion has the lowest form that any start reached. Other isomers weren't searched for, and may lie lower. Thresholds of attachment aren't checked against measurements."], "members": [{"member": "e⁻ + Ni(PF3) → Ni + PF3⁻", "note": "ωB97M-V is 0.73 eV from CCSD(T) for this value, so the main value is unsure. CCSD(T) is unsure, since its triples move it by 0.84 eV for this value. Its own record has more doubts.", "ωB97M-V": 1.5, "PBE0-D3(BJ)": 1.3, "r²SCAN-D4": 1.81, "B2GP-PLYP-D3(BJ)": 2.78, "CCSD(T)": 2.23}, {"member": "e⁻ + Ni(CO)(PF3) → Ni(CO) + PF3⁻", "ωB97M-V": 1.89, "PBE0-D3(BJ)": 1.86, "r²SCAN-D4": 2.08, "B2GP-PLYP-D3(BJ)": 2.11, "CCSD(T)": 2.06}, {"member": "e⁻ + Ni(CO)2(PF3) → Ni(CO)2 + PF3⁻", "ωB97M-V": 1.6, "PBE0-D3(BJ)": 1.53, "r²SCAN-D4": 1.66, "B2GP-PLYP-D3(BJ)": 1.88}, {"member": "e⁻ + Ni(CO)3(PF3) → Ni(CO)3 + PF3⁻", "ωB97M-V": 1.44, "PBE0-D3(BJ)": 1.35, "r²SCAN-D4": 1.5, "B2GP-PLYP-D3(BJ)": 1.94}], "agreement": {"margin": 0.05, "all methods": {"on_each_member's_sign": {"agree": 4, "disagree": 0}, "on_each_pair's_order": {"agree": 2, "disagree": 3, "too_close_to_tell": 1}}, "PBE0-D3(BJ) against ωB97M-V": {"on_each_member's_sign": {"agree": 4, "disagree": 0}, "on_each_pair's_order": {"agree": 5, "disagree": 0, "too_close_to_tell": 1}, "mean_difference": -0.0975, "mean_absolute_difference_as_percent_of_the_mean_size": 6.1, "mean_absolute_difference_in_changes_between_members_as_percent_of_their_mean_size": 36.6}, "r²SCAN-D4 against ωB97M-V": {"on_each_member's_sign": {"agree": 4, "disagree": 0}, "on_each_pair's_order": {"agree": 5, "disagree": 1}, "mean_difference": 0.155, "mean_absolute_difference_as_percent_of_the_mean_size": 9.6, "mean_absolute_difference_in_changes_between_members_as_percent_of_their_mean_size": 60.7}, "B2GP-PLYP-D3(BJ) against ωB97M-V": {"on_each_member's_sign": {"agree": 4, "disagree": 0}, "on_each_pair's_order": {"agree": 3, "disagree": 3}, "mean_difference": 0.57, "mean_absolute_difference_as_percent_of_the_mean_size": 35.5, "mean_absolute_difference_in_changes_between_members_as_percent_of_their_mean_size": 234.5}, "CCSD(T) against ωB97M-V": {"on_each_member's_sign": {"agree": 2, "disagree": 0}, "on_each_pair's_order": {"agree": 0, "disagree": 1}, "mean_difference": 0.45, "mean_absolute_difference_as_percent_of_the_mean_size": 26.5, "mean_absolute_difference_in_changes_between_members_as_percent_of_their_mean_size": 143.6}}}, {"quantity": "the threshold at 0 K of dissociative ionisation, in eV", "methods_and_checks": ["A threshold is the least energy that an electron has to bring for the parts at rest, with no barrier or resonance calculated, and a negative one means that the step gives out energy. Single points in PySCF, in a triple-zeta basis with diffuse functions (quadruple zeta for CCSD(T)), on ωB97X-D3(BJ) structures, with a shared spin–orbit shift and, unless the value is vertical, zero-point energy. A member may never have been made. Each ion has the lowest form that any start reached. Other isomers weren't searched for, and may lie lower. The check that follows covers only the members that are marked as within it. On 16 measured thresholds of dissociative ionisation (of halomethanes, three hydrides and three carbonyls), ωB97M-V is off by a mean of 0.25 eV (2.1%), which passes the limit of 3% that was set beforehand, as do its trends."], "members": [{"member": "e⁻ + Ni(PF3) → Ni⁺ + PF3 + 2 e⁻", "note": "ωB97M-V is 0.74 eV from CCSD(T) for this value, so the main value is unsure. CCSD(T) is unsure, since its triples move it by 1.17 eV for this value.", "ωB97M-V": 8.64, "PBE0-D3(BJ)": 8.92, "r²SCAN-D4": 9.92, "B2GP-PLYP-D3(BJ)": 10.09, "CCSD(T)": 9.38}, {"member": "e⁻ + Ni(CO)(PF3) → Ni(CO)⁺ + PF3 + 2 e⁻", "note": "ωB97M-V is 0.78 eV from CCSD(T) for this value, so the main value is unsure. CCSD(T) is unsure, since its triples move it by 1.28 eV for this value.", "ωB97M-V": 8.64, "PBE0-D3(BJ)": 8.97, "r²SCAN-D4": 9.95, "B2GP-PLYP-D3(BJ)": 10.43, "CCSD(T)": 9.42}, {"member": "e⁻ + Ni(CO)2(PF3) → Ni(CO)2⁺ + PF3 + 2 e⁻", "note": "ωB97M-V lies 0.36 eV outside the other functionals' range for this value, so the main value is unsure. In smaller compounds of transition metals where it did so, CCSD(T) usually lay towards the others. The double hybrid lies 0.74 eV outside the other functionals' range for this value. Either side may be wrong, as where one determinant describes a species badly.", "ωB97M-V": 8.46, "PBE0-D3(BJ)": 8.82, "r²SCAN-D4": 9.8, "B2GP-PLYP-D3(BJ)": 10.53}, {"member": "e⁻ + Ni(CO)3(PF3) → Ni(CO)3⁺ + PF3 + 2 e⁻", "note": "ωB97M-V lies 0.36 eV outside the other functionals' range for this value, so the main value is unsure. In smaller compounds of transition metals where it did so, CCSD(T) usually lay towards the others. The double hybrid lies 1.19 eV outside the other functionals' range for this value. Either side may be wrong, as where one determinant describes a species badly.", "ωB97M-V": 8.64, "PBE0-D3(BJ)": 9.0, "r²SCAN-D4": 9.98, "B2GP-PLYP-D3(BJ)": 11.17}], "agreement": {"margin": 0.05, "all methods": {"on_each_member's_sign": {"agree": 4, "disagree": 0}, "on_each_pair's_order": {"agree": 1, "disagree": 2, "too_close_to_tell": 3}}, "PBE0-D3(BJ) against ωB97M-V": {"on_each_member's_sign": {"agree": 4, "disagree": 0}, "on_each_pair's_order": {"agree": 3, "disagree": 0, "too_close_to_tell": 3}, "mean_difference": 0.332, "mean_absolute_difference_as_percent_of_the_mean_size": 3.9, "mean_absolute_difference_in_changes_between_members_as_percent_of_their_mean_size": 50.0}, "r²SCAN-D4 against ωB97M-V": {"on_each_member's_sign": {"agree": 4, "disagree": 0}, "on_each_pair's_order": {"agree": 3, "disagree": 0, "too_close_to_tell": 3}, "mean_difference": 1.32, "mean_absolute_difference_as_percent_of_the_mean_size": 15.3, "mean_absolute_difference_in_changes_between_members_as_percent_of_their_mean_size": 38.9}, "B2GP-PLYP-D3(BJ) against ωB97M-V": {"on_each_member's_sign": {"agree": 4, "disagree": 0}, "on_each_pair's_order": {"agree": 1, "disagree": 2, "too_close_to_tell": 3}, "mean_difference": 1.96, "mean_absolute_difference_as_percent_of_the_mean_size": 22.8, "mean_absolute_difference_in_changes_between_members_as_percent_of_their_mean_size": 651.9}, "CCSD(T) against ωB97M-V": {"on_each_member's_sign": {"agree": 2, "disagree": 0}, "on_each_pair's_order": {"agree": 0, "disagree": 0, "too_close_to_tell": 1}, "mean_difference": 0.76, "mean_absolute_difference_as_percent_of_the_mean_size": 8.8, "mean_absolute_difference_in_changes_between_members_as_percent_of_their_mean_size": null}}}, {"quantity": "the threshold at 0 K of dissociative attachment, with the electron on what remains, in eV", "methods_and_checks": ["A threshold is the least energy that an electron has to bring for the parts at rest, with no barrier or resonance calculated, and a negative one means that the step gives out energy. Single points in PySCF, in a triple-zeta basis with diffuse functions (quadruple zeta for CCSD(T)), on ωB97X-D3(BJ) structures, with a shared spin–orbit shift and, unless the value is vertical, zero-point energy. A member may never have been made. Each ion has the lowest form that any start reached. Other isomers weren't searched for, and may lie lower. Thresholds of attachment aren't checked against measurements."], "members": [{"member": "e⁻ + Ni(PF3) → Ni⁻ + PF3", "note": "ωB97M-V is 0.53 eV from CCSD(T) for this value, so the main value is unsure. CCSD(T) is unsure, since its triples move it by 0.72 eV for this value. Its own record has more doubts.", "ωB97M-V": 0.08, "PBE0-D3(BJ)": 0.09, "r²SCAN-D4": 0.66, "B2GP-PLYP-D3(BJ)": 1.45, "CCSD(T)": 0.61}, {"member": "e⁻ + Ni(CO)(PF3) → Ni(CO)⁻ + PF3", "ωB97M-V": 1.15, "PBE0-D3(BJ)": 1.03, "r²SCAN-D4": 1.06, "B2GP-PLYP-D3(BJ)": 1.08, "CCSD(T)": 0.93}, {"member": "e⁻ + Ni(CO)2(PF3) → Ni(CO)2⁻ + PF3", "note": "The double hybrid lies 2.06 eV outside the other functionals' range for this value. Either side may be wrong, as where one determinant describes a species badly. In the reference determinant of B2GP-PLYP-D3(BJ), Ni(CO)2⁻ is a mixture of spins (⟨S²⟩ is 1.35, against 0.75 for a pure doublet), which makes B2GP-PLYP-D3(BJ) less sure.", "ωB97M-V": 0.78, "PBE0-D3(BJ)": 0.65, "r²SCAN-D4": 0.71, "B2GP-PLYP-D3(BJ)": 2.84}, {"member": "e⁻ + Ni(CO)3(PF3) → Ni(CO)3⁻ + PF3", "note": "In the reference determinant of B2GP-PLYP-D3(BJ), Ni(CO)3⁻ is a mixture of spins (⟨S²⟩ is 0.99, against 0.75 for a pure doublet), which makes B2GP-PLYP-D3(BJ) less sure.", "ωB97M-V": 0.18, "PBE0-D3(BJ)": -0.06, "r²SCAN-D4": -0.14, "B2GP-PLYP-D3(BJ)": 0.72}], "agreement": {"margin": 0.05, "all methods": {"on_each_member's_sign": {"agree": 3, "disagree": 1}, "on_each_pair's_order": {"agree": 2, "disagree": 3, "too_close_to_tell": 1}}, "PBE0-D3(BJ) against ωB97M-V": {"on_each_member's_sign": {"agree": 3, "disagree": 1}, "on_each_pair's_order": {"agree": 5, "disagree": 1}, "mean_difference": -0.12, "mean_absolute_difference_as_percent_of_the_mean_size": 22.8, "mean_absolute_difference_in_changes_between_members_as_percent_of_their_mean_size": 19.9}, "r²SCAN-D4 against ωB97M-V": {"on_each_member's_sign": {"agree": 3, "disagree": 1}, "on_each_pair's_order": {"agree": 4, "disagree": 1, "too_close_to_tell": 1}, "mean_difference": 0.025, "mean_absolute_difference_as_percent_of_the_mean_size": 48.4, "mean_absolute_difference_in_changes_between_members_as_percent_of_their_mean_size": 71.4}, "B2GP-PLYP-D3(BJ) against ωB97M-V": {"on_each_member's_sign": {"agree": 4, "disagree": 0}, "on_each_pair's_order": {"agree": 3, "disagree": 3}, "mean_difference": 0.975, "mean_absolute_difference_as_percent_of_the_mean_size": 184.5, "mean_absolute_difference_in_changes_between_members_as_percent_of_their_mean_size": 189.5}, "CCSD(T) against ωB97M-V": {"on_each_member's_sign": {"agree": 2, "disagree": 0}, "on_each_pair's_order": {"agree": 1, "disagree": 0}, "mean_difference": 0.155, "mean_absolute_difference_as_percent_of_the_mean_size": 61.0, "mean_absolute_difference_in_changes_between_members_as_percent_of_their_mean_size": 70.1}}}]}